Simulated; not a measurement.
{"formula": "ZrPtSi", "space_group": "Pnma", "property": "optical response and colour of a metal", "method": {"name": "r²SCAN", "program": "dft", "known_error": "In our tests on 21 metals, its reflectance near 633 nm missed the measured one by 4 percentage points in the median, but by 19 to 28 in copper, TiN and AuAl₂, and in an earlier test by 38 in VN."}, "notes": ["The spectrum is that of independent particles, without local fields or spin–orbit coupling. The free electrons' damping isn't calculated, but taken as 0.1 eV. The transitions between bands are smeared by 0.1 eV, and their lifetimes, which would smooth peaks and dips, are left out.", "A reflectance is a flat surface's at normal incidence, and the colour is that of its mirror reflection in daylight. They and ε are means over polarisations. The film is free-standing and has that mean ε, and the sunlight is AM1.5G. The sphere is far smaller than the wavelength, and a value for a range is a mean over photon energy."], "caution": "Some of these results are doubtful; see the notes after them.", "values": {"unscreened_plasma_energy_of_free_electrons_eV": null, "polarisation_of_plasmon_and_onset": "none, as they are those of the mean ε", "lowest_plasmon_eV": null, "interband_onset_eV": null, "reflectance_percent": {"450 nm": 47, "550 nm": 49, "633 nm": 55, "650 nm": 55}, "permittivity_at_633_nm": {"ε1": 7.4, "ε2": 25}, "interband_ε2": {"0.5 eV": 26, "0.75 eV": 21, "1 eV": 23, "1.25 eV": 30, "1.5 eV": 28, "2 eV": 24, "3 eV": 15, "5 eV": 9.8}, "colour_CIELAB": {"L*": 76, "a*": 3, "b*": 3, "C*": 4}, "sunlight_absorbed_by_an_opaque_piece_percent": 48, "daylight_through_a_10_nm_film_percent": 22, "width_of_hyperbolic_range_eV": 0.0, "absorption_of_a_small_sphere_in_water_um2_per_um3": {"400 to 700 nm": 12, "700 to 1350 nm": 3.1}, "mean_interband_ε2_from_800_to_2500_nm": 25}, "structure": {"cell": {"a": 6.629, "b": 3.912, "c": 7.566}, "sites": [["Zr", "4c", 0.024, 0.25, 0.178], ["Pt", "4c", 0.1453, 0.25, 0.5647], ["Si", "4c", 0.2641, 0.25, 0.8785]], "relaxed_in": "r²SCAN", "starting_structure": "a measured one from the Crystallography Open Database"}, "ground_state": {"method": "r²SCAN", "program": "dft", "energy_above_hull_meV_per_atom": 0, "magnetic_order": "none"}, "notes_on_the_results": {"notes": ["In this method it is a semimetal, whose few free carriers depend on how the Fermi level is smeared. Their plasma energy comes out about 1.2 eV (1.0 along a, 1.4 along b and 1.2 along c), which is too rough to count as a value, and the plasmon gets none either.", "Up to 8 eV, the mean ε₂ of the transitions between bands has a local peak of 30 at 1.3 eV. It is already over 1 at 0.3 eV, the lowest energy that is looked at, so no onset is given.", "At 633 nm, by axis, ε is −3.4 + 21i along a, 8.0 + 25i along b and 18 + 28i along c. Depending on the polarisation, it reflects 58% along a, 54% along b and 54% along c, a contrast of 4 points.", "The absorption of a small sphere of it in water has no strong, clear peak between 0.5 and 5 eV, but rises to 44 μm² per μm³ by 5 eV. The sphere's plasmon needs ε₁ near −3.5 and a small ε₂.", "From 5.84 eV to 6.58 eV, ε₁ is negative for one polarisation and positive for another, and that is the widest of several such stretches. But to count as hyperbolic it has to be larger in size than ε₂ in both, and no such range is 0.05 eV wide. Within that stretch it comes nearest at 6.26 eV, where ε is 0.11 + 8.7i along a, −0.97 + 11i along b and 0.80 + 9.2i along c."]}, "run_times": {"this_property": ["r²SCAN single point with independent-particle optics (12 atoms, 320 k-points, 99 empty bands): 29 min on 4 vCPUs (AMD EPYC)."]}}